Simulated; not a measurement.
{"formula": "Sc8Ni3", "space_group": "C2/m", "property": "electric field gradients and quadrupole couplings", "method": {"name": "r²SCAN", "program": "our DFT code", "known_error": "In our tests on 74 crystals, none a known magnet or with a U, 83 quadrupole couplings lay typically 10% from the measured ones, but small ones can be far off, and in four salts with nearly degenerate d orbitals Fe's Mössbauer splittings were mostly 1.6 to 3 times too large."}, "notes": ["The gradients are for atoms at rest. Vzz is the tensor's principal value of largest size. A coupling is the size of eQVzz/h, for the isotope's tabulated quadrupole moment Q (Stone, IAEA, INDC(NDS)-0833, 2021). A site's number counts its element's sites in the structure's order.", "The gradients are those of the magnetic state, whose order, uneven filling of the orbitals or slight distortion can give a site a gradient or an asymmetry that the structure's symmetry forbids. Where it makes a site's atoms differ, the largest is given. An NQR line leaves out the hyperfine field of that order, which would split it."], "caution": "Some of these results are doubtful; see the notes after them.", "values": {"sites": {"Sc1": {"Vzz_1e21_V_per_m2": 2.54, "asymmetry": 0.62, "Vzz_axis": "at 81° to its shortest bond (to Ni)", "isotope": "45Sc", "quadrupole_coupling_size_MHz": 13.5, "highest_NQR_line_MHz": 2.78}, "Sc2": {"Vzz_1e21_V_per_m2": -1.57, "asymmetry": 0.12, "Vzz_axis": "at 40° to its shortest bond (to Ni)", "isotope": "45Sc", "quadrupole_coupling_size_MHz": 8.36, "highest_NQR_line_MHz": 1.79}, "Sc3": {"Vzz_1e21_V_per_m2": -1.21, "asymmetry": 0.2, "Vzz_axis": "at 20° to its shortest bond (to Ni)", "isotope": "45Sc", "quadrupole_coupling_size_MHz": 6.45, "highest_NQR_line_MHz": 1.38}, "Sc4": {"Vzz_1e21_V_per_m2": -1.84, "asymmetry": 0.93, "Vzz_axis": "at 20° to its shortest bond (to Ni)", "isotope": "45Sc", "quadrupole_coupling_size_MHz": 9.78, "highest_NQR_line_MHz": 1.9}, "Ni1": {"Vzz_1e21_V_per_m2": -2.24, "asymmetry": 0.71, "isotope": "61Ni", "quadrupole_coupling_size_MHz": 8.76, "highest_NQR_line_MHz": 4.73}, "Ni2": {"Vzz_1e21_V_per_m2": -2.7, "asymmetry": 0.44, "isotope": "61Ni", "quadrupole_coupling_size_MHz": 10.6, "highest_NQR_line_MHz": 5.46}}}, "structure": {"cell": {"a": 15.67, "b": 4.658, "c": 6.208, "beta": 108.94}, "sites": [["Sc", "4i", 0.0963, 0, 0.4504], ["Sc", "4i", 0.1704, 0, 0.9726], ["Sc", "4i", 0.3024, 0, 0.6889], ["Sc", "4i", 0.4674, 0, 0.2105], ["Ni", "2a", 0, 0, 0], ["Ni", "4i", 0.3181, 0, 0.3005]], "relaxed_in": "r²SCAN", "starting_structure": "a guess, made by putting other elements into another crystal's structure, and relaxing or resizing it with learned potentials"}, "ground_state": {"method": "r²SCAN", "program": "our DFT code", "energy_above_hull_meV_per_atom": 12, "magnetic_order": "ferromagnetic", "kind_of_order_is_decided_in_this_method": false}, "notes_on_the_results": {"notes": ["The gradient at Ni1 and Ni2 is less sure than the known error says. In our repeats of gradients over 0.3 × 10²¹ V/m² that passed our other checks, our DFT code's and VASP's sizes differed by over a quarter at 17 of 48 sites of Ni and 12 of 44 of Ir, against 4% of all others.", "At Ni1 and Ni2, a coarser mesh of k-points may change the gradient by up to a quarter, or by 0.04 × 10²¹ V/m² where it is small.", "Where the asymmetry is near 1, Vzz's sign and axis say little.", "The remaining notes are on the crystal's structure and ground state.", "The magnetic order is undecided, since the lowest states are too close to rank with confidence. DFT often gives a metal weak moments that the real one lacks, so this one's may not be real."]}, "run_times": {"this_property": ["Our DFT code, r²SCAN single point with electric field gradients, 2 runs (11 atoms, spin-polarised): 69 s (432 k-points) and 2.6 min (960 k-points) on 16 vCPUs (AMD EPYC)."]}}